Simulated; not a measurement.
{"formula": "AcBi3S6", "space_group": "P2_1/m", "property": "Bader charges", "method": {"name": "r²SCAN+rVV10, with Bader's analysis of the density", "program": "our DFT code", "known_error": "In our tests on over 100 crystals, our DFT code's and VASP's mean charges of an element differed by 0.01 e in the median, and by about 0.3 e at most, in perchlorates, where our DFT code's match a calculation with all the electrons."}, "notes": ["Sites are numbered by element in the order of the structure's list, and are given only where an element's atoms differ by 0.05 e or more.", "A Bader charge is not an oxidation state: in a salt it's usually smaller, and in an alloy it also counts how the atoms share the space.", "Our own script averages the atoms' charges, and gives any maximum of the density on a bond between two like atoms of a non-metal or metalloid to those atoms.", "The values leave out spin–orbit coupling.", "The remaining notes are on the crystal's structure and ground state.", "Without spin–orbit coupling, the gap in r²SCAN+rVV10 of a compound of Pb, Bi or Po can be far wider than the real one, as it is in PbTe and Bi₂Te₃.", "With spin–orbit coupling a gap in r²SCAN+rVV10 is usually too narrow, so it needn't be nearer the real one than the gap without."], "values": {"mean_charges_e": {"Bi": 1.39, "Ac": 2.07, "S": -1.04}, "charges_of_unlike_sites_e": {"S1": -0.89, "S2": -0.94, "S3": -1.22, "S4": -1.12, "S5": -0.98, "S6": -1.08}, "mean_basin_volumes_Å3": {"Bi": 22.6, "Ac": 23.6, "S": 29.1}}, "structure": {"cell": {"a": 11.604, "b": 4.088, "c": 11.766, "beta": 107.63}, "sites": [["Bi", "2e", 0.0551, 0.25, 0.1645], ["Bi", "2e", 0.3445, 0.25, 0.9042], ["Bi", "2e", 0.814, 0.25, 0.5206], ["Ac", "2e", 0.4545, 0.25, 0.3059], ["S", "2e", 0.0256, 0.25, 0.3835], ["S", "2e", 0.0996, 0.25, 0.9259], ["S", "2e", 0.3816, 0.25, 0.5353], ["S", "2e", 0.5745, 0.25, 0.8969], ["S", "2e", 0.6994, 0.25, 0.2486], ["S", "2e", 0.7572, 0.25, 0.7247]], "relaxed_in": "r²SCAN+rVV10", "starting_structure": "a calculated one from the Open Quantum Materials Database"}, "ground_state": {"method": "r²SCAN+rVV10", "program": "our DFT code", "energy_above_hull_meV_per_atom": 0, "magnetic_order": "none"}, "run_times": {"this_property": ["Our DFT code, r²SCAN+rVV10 single point with Bader charges (20 atoms, 84 k-points): 34 s on 16 vCPUs (Intel Xeon)."]}}